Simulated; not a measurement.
{"material": "amorphous SiO₂/largely crystalline HfO₂ with an oxide layer of 75% Eu and 25% U", "family": "dipole layers between amorphous silica and largely crystalline hafnia", "design": {"dopant": "Eu", "codopant": "U", "share": 25}, "added_cations_1e14_per_cm2": {"Eu": 5.44, "U": 1.81}, "method": "Learned potentials made this structure. NEP89 quenched the two films, and PET-MAD relaxed them, and then, with every mass set to 25 u, melted the middle of the stack at 5000 K, held it at 3200 K for 4.5 ps, cooled it to 1400 K in 9 ps and then to 100 K, and relaxed it. r²SCAN in VASP at 420 eV (PAW, Γ point, dipole correction) then relaxed it for up to 12 steps, towards 0.12 eV/Å. Atoms tagged 0 stayed where the potentials put them, and those tagged 2 moved as one body. A threshold shift is the vacuum step of a blank, which is the same stack with a layer of HfO₂, less this stack's. The learned potential is poor for open 4f shells, so it melted Y in place of Eu, and only the DFT relaxation tells the two apart. There Eu is trivalent, with its 4f electrons held in the core, so their levels are left out of the gap. Our DFT code has no PAW file of Eu, Gd or Yb with 4f in the core, so VASP calculated these cells. The undoped ones are our DFT code's.", "check_against_measurements": "This method missed its check: for six elements, differences between mean shifts were 0.32 V off, where 0.25 was allowed and predicting no change gives 0.44. That supports a large change's direction, and not its size. The other quantities are unchecked. No measured shift was compared for Eu. No measured shift was compared for U.", "limits": "There is no silicon channel, gate metal or fixed charge, and the layer was put at the interface by hand. The potentials have no explicit long-range electrostatics. PET-MAD's energies favour large dipoles more than r²SCAN's do, so it probably exaggerates differences between layers. The slab's free faces can set its gap. The melt's height is fixed by an assumed volume for each oxide, which the added thickness mostly repeats.", "note": "This is one small glass. Its step scatters from glass to glass by 0.6 to 1.2 V, depending on the layer, so only the mean of many is a prediction. A state's shares are of its weight inside VASP's PAW spheres, and another division would give other shares.", "zero_of_the_shifts": "The blank only adds HfO₂ to HfO₂, which should shift nothing, yet its vacuum step lies 0.26 ± 0.05 V from that of the stack with no layer, for an unknown cause. So the zero of these shifts is unsure by about that much, and those from the blank were mostly more negative than the measured ones.", "threshold_shift_of_all_cells_V": {"mean": -0.337, "standard_error": 0.071, "cells": 123, "mean_from_the_stack_with_no_layer": -0.099}, "r2SCAN": {"vacuum_step_hafnia_less_silica_eV": -1.047, "slab_gap_eV": 1.398, "highest_filled_state_shares": {"Si": 0.0, "O": 0.95, "Hf": 0.05, "Eu": 0.0, "U": 0.0}, "lowest_empty_state_shares": {"Si": 0.0, "O": 0.02, "Hf": 0.0, "Eu": 0.0, "U": 0.98}, "threshold_shift_V": -1.095, "largest_force_left_eV_per_angstrom": 0.104, "dopants": {"Eu": {"effective_coordination_number": 5.64, "oxygen_bond_angstrom": 2.309, "share_of_its_oxygens_on_Si": 0.38, "share_of_its_oxygens_on_Hf": 0.59}, "U": {"effective_coordination_number": 4.81, "oxygen_bond_angstrom": 2.045, "share_of_its_oxygens_on_Si": 0.42, "share_of_its_oxygens_on_Hf": 0.42}}, "Si_O_Si_bridges": 41, "oxygens_on_one_Si": 14, "O_O_bonds": 0}, "structure_from_the_learned_potentials": {"cell_angstrom": [10.5, 10.5, 30.0], "elements": "Si Si O O O Si O Si Si O O Si O O Si O O O O O O Si O O Si Si Si Si O O O Si O O O O Si O Si O O O O O Si O O O Si O O Si O Si O O Si O O O Si O Si O O O O O Si O Si O Hf O Hf O O O O O O O O O Hf Hf Hf Hf O O O O O O O Hf Hf Hf O O O O O Hf Hf O O O O Hf O Hf O O O Hf O Hf Hf O Hf O O Hf O O O O Hf Hf Hf O Hf O O O O O Hf O Hf O O O O O Eu O O O Eu O Eu O O O O O Eu O O O O Eu U U Eu", "tags": "11010011101110000100101101000010011000100000001101111100010111110011101111111111112121212122211211222122222122221212212212121221212111212111122211111111111111111111111", "positions_angstrom": [[9.674, 5.64, 12.46], [5.752, 7.533, 9.707], [6.332, 1.3, 5.359], [2.867, 7.321, 12.242], [5.314, 8.679, 8.567], [4.929, 1.329, 6.213], [2.139, 5.614, 10.2], [8.265, 3.974, 10.724], [2.686, 9.068, 15.586], [9.841, 3.925, 7.086], [5.843, 5.854, 13.352], [1.465, 1.392, 12.798], [1.13, 2.125, 11.396], [1.359, 10.039, 5.606], [8.41, 9.022, 7.553], [3.289, 8.158, 5.786], [5.456, 6.79, 6.582], [9.276, 5.204, 10.962], [3.045, 9.826, 7.799], [9.927, 9.384, 7.124], [4.528, 6.502, 10.145], [8.284, 3.799, 7.548], [2.362, 0.046, 12.313], [1.663, 7.942, 14.928], [10.483, 0.13, 6.251], [8.348, 8.482, 12.961], [7.74, 1.018, 6.134], [6.879, 6.454, 7.277], [4.402, 2.863, 6.293], [0.426, 1.409, 7.121], [9.94, 0.531, 9.967], [3.821, 6.833, 6.565], [3.861, 0.31, 5.523], [4.981, 3.385, 13.46], [7.965, 10.438, 18.838], [8.003, 7.577, 6.948], [0.567, 2.962, 7.512], [3.082, 6.84, 8.044], [10.429, 2.026, 10.333], [7.867, 2.301, 7.12], [8.279, 9.181, 9.145], [9.19, 0.723, 5.38], [6.716, 6.516, 8.896], [3.444, 5.372, 5.939], [4.472, 10.071, 8.572], [1.948, 3.514, 6.938], [7.574, 0.939, 14.212], [4.117, 10.413, 10.133], [2.856, 9.693, 6.169], [6.976, 8.549, 13.859], [9.704, 4.308, 13.401], [3.411, 5.8, 9.218], [6.207, 8.098, 11.096], [6.267, 4.343, 13.208], [8.104, 3.951, 9.14], [0.556, 2.949, 9.131], [3.469, 4.04, 6.888], [2.478, 8.61, 17.164], [7.447, 10.14, 6.915], [8.658, 6.864, 12.759], [3.57, 3.146, 12.762], [4.948, 10.228, 12.696], [2.211, 5.906, 11.803], [2.956, 4.596, 12.382], [3.98, 4.497, 8.394], [5.157, 0.792, 7.747], [0.714, 6.201, 12.451], [9.087, 2.609, 11.125], [3.932, 0.419, 11.664], [7.414, 4.981, 6.852], [9.314, 9.559, 10.402], [8.349, 9.557, 11.742], [7.661, 6.609, 20.39], [0.317, 5.324, 18.778], [0.74, 1.332, 20.484], [9.662, 2.321, 15.81], [0.775, 10.487, 18.755], [0.415, 2.608, 18.848], [7.783, 5.114, 18.928], [9.566, 0.114, 20.742], [6.009, 2.708, 20.95], [9.495, 2.657, 21.018], [2.445, 9.603, 24.632], [6.042, 7.868, 20.979], [2.443, 2.919, 23.107], [5.812, 10.248, 14.712], [5.942, 8.168, 23.112], [9.499, 9.204, 19.206], [4.193, 6.765, 22.626], [5.901, 0.229, 20.446], [9.444, 9.599, 24.637], [7.692, 9.287, 22.82], [2.442, 1.543, 24.579], [9.429, 7.917, 20.879], [7.861, 7.844, 18.783], [4.195, 0.254, 24.204], [2.51, 9.217, 19.21], [7.742, 1.18, 20.488], [2.443, 6.794, 24.582], [0.693, 9.286, 22.816], [0.696, 6.766, 22.625], [4.157, 8.885, 14.889], [0.693, 4.037, 22.814], [5.943, 2.92, 23.107], [7.694, 0.252, 24.205], [2.441, 4.352, 24.633], [7.691, 6.767, 22.626], [9.675, 6.369, 16.094], [4.192, 1.516, 22.623], [7.694, 5.503, 24.205], [0.696, 1.515, 22.621], [9.443, 2.919, 23.106], [5.647, 5.478, 20.116], [5.944, 4.348, 24.636], [2.193, 5.727, 17.018], [4.193, 5.503, 24.207], [7.694, 1.515, 22.622], [6.172, 3.782, 19.098], [0.694, 5.502, 24.204], [9.444, 6.79, 24.579], [9.382, 3.968, 19.445], [4.194, 4.037, 22.818], [9.422, 5.394, 20.888], [9.443, 8.169, 23.111], [0.04, 8.659, 10.909], [4.196, 9.289, 22.815], [9.443, 1.539, 24.575], [9.524, 8.807, 14.045], [2.444, 8.169, 23.109], [4.21, 1.413, 20.494], [0.694, 0.254, 24.203], [2.543, 5.567, 20.286], [4.202, 6.77, 20.555], [4.099, 0.328, 18.468], [5.943, 9.597, 24.641], [2.541, 0.18, 20.617], [9.444, 4.35, 24.634], [2.318, 2.687, 20.938], [4.29, 1.951, 17.15], [6.54, 9.406, 16.432], [0.69, 6.5, 20.531], [5.944, 1.537, 24.574], [7.694, 4.037, 22.817], [5.94, 6.788, 24.582], [2.423, 2.391, 13.649], [2.449, 2.594, 17.002], [1.009, 8.616, 12.848], [3.904, 2.05, 11.586], [0.072, 1.03, 13.491], [7.327, 3.777, 14.314], [6.052, 9.32, 18.701], [5.688, 3.346, 17.24], [8.265, 8.147, 15.899], [0.829, 7.892, 19.056], [2.019, 0.023, 15.487], [4.178, 2.925, 19.146], [2.413, 8.017, 20.992], [4.196, 8.07, 19.052], [2.189, 3.988, 18.77], [7.834, 2.591, 19.053], [6.98, 4.008, 11.72], [4.82, 1.18, 15.455], [9.97, 8.763, 17.07], [0.784, 1.21, 16.818], [8.857, 2.428, 14.032], [0.812, 7.015, 16.884], [5.006, 7.705, 12.806]]}, "structure_after_r2SCAN": {"cell_angstrom": [10.5, 10.5, 30.0], "elements": "Si Si O O O Si O Si Si O O Si O O Si O O O O O O Si O O Si Si Si Si O O O Si O O O O Si O Si O O O O O Si O O O Si O O Si O Si O O Si O O O Si O Si O O O O O Si O Si O Hf O Hf O O O O O O O O O Hf Hf Hf Hf O O O O O O O Hf Hf Hf O O O O O Hf Hf O O O O Hf O Hf O O O Hf O Hf Hf O Hf O O Hf O O O O Hf Hf Hf O Hf O O O O O Hf O Hf O O O O O Eu O O O Eu O Eu O O O O O Eu O O O O Eu U U Eu", "tags": "11010011101110000100101101000010011000100000001101111100010111110011101111111111112121212122211211222122222122221212212212121221212111212111122211111111111111111111111", "positions_angstrom": [[9.875, 5.848, 12.315], [5.766, 7.546, 9.712], [6.332, 1.3, 5.359], [3.055, 7.532, 12.158], [5.314, 8.679, 8.567], [4.929, 1.329, 6.213], [2.171, 5.677, 10.198], [8.398, 4.128, 10.687], [3.176, 9.691, 15.426], [9.841, 3.925, 7.086], [6.102, 6.015, 13.492], [1.738, 1.544, 12.794], [1.232, 2.095, 11.357], [1.359, 10.039, 5.606], [8.41, 9.022, 7.553], [3.289, 8.158, 5.786], [5.456, 6.79, 6.582], [9.467, 5.332, 10.838], [3.045, 9.826, 7.799], [9.927, 9.384, 7.124], [4.566, 6.488, 10.127], [8.284, 3.799, 7.548], [2.704, 0.253, 12.347], [2.135, 8.557, 14.826], [10.483, 0.13, 6.251], [8.551, 8.602, 12.956], [7.74, 1.018, 6.134], [6.879, 6.454, 7.277], [4.402, 2.863, 6.293], [0.426, 1.409, 7.121], [9.861, 0.644, 9.938], [3.821, 6.833, 6.565], [3.861, 0.31, 5.523], [5.192, 3.573, 13.395], [8.697, 11.232, 18.66], [8.003, 7.577, 6.948], [0.567, 2.962, 7.512], [3.082, 6.84, 8.044], [10.482, 2.064, 10.352], [7.867, 2.301, 7.12], [8.279, 9.181, 9.145], [9.19, 0.723, 5.38], [6.716, 6.516, 8.896], [3.444, 5.372, 5.939], [4.472, 10.071, 8.572], [1.948, 3.514, 6.938], [8.041, 1.13, 13.999], [4.208, 10.519, 10.121], [2.856, 9.693, 6.169], [7.233, 8.737, 13.896], [9.956, 4.537, 13.286], [3.441, 5.807, 9.204], [6.239, 8.148, 11.083], [6.493, 4.52, 13.203], [8.104, 3.951, 9.14], [0.556, 2.949, 9.131], [3.469, 4.04, 6.888], [3.06, 9.327, 17.018], [7.447, 10.14, 6.915], [8.81, 7.004, 12.647], [3.791, 3.394, 12.666], [5.341, 10.616, 12.602], [2.395, 6.115, 11.749], [3.22, 4.87, 12.353], [3.98, 4.497, 8.394], [5.157, 0.792, 7.747], [0.897, 6.43, 12.38], [9.225, 2.776, 11.2], [4.216, 0.66, 11.608], [7.414, 4.981, 6.852], [9.35, 9.626, 10.338], [8.462, 9.636, 11.716], [8.402, 7.406, 20.198], [1.048, 6.151, 18.602], [1.474, 2.147, 20.282], [10.115, 2.812, 15.599], [1.464, 11.264, 18.539], [1.148, 3.423, 18.632], [8.52, 5.914, 18.75], [10.312, 0.94, 20.535], [6.771, 3.567, 20.729], [10.243, 3.483, 20.802], [3.197, 10.447, 24.405], [6.776, 8.671, 20.737], [3.195, 3.763, 22.879], [6.272, 10.612, 14.6], [6.694, 9.012, 22.885], [10.221, 10.008, 19.02], [4.945, 7.609, 22.399], [6.642, 1.097, 20.292], [10.196, 10.444, 24.409], [8.445, 10.131, 22.592], [3.194, 2.387, 24.352], [10.13, 8.737, 20.671], [8.591, 8.593, 18.568], [4.947, 1.098, 23.976], [3.21, 10.015, 19.02], [8.491, 2.01, 20.285], [3.195, 7.638, 24.354], [1.445, 10.131, 22.589], [1.448, 7.61, 22.398], [4.635, 9.342, 14.81], [1.445, 4.881, 22.586], [6.695, 3.764, 22.879], [8.446, 1.097, 23.978], [3.193, 5.196, 24.406], [8.444, 7.611, 22.398], [10.346, 6.826, 16.115], [4.944, 2.36, 22.395], [8.446, 6.347, 23.978], [1.448, 2.359, 22.393], [10.196, 3.763, 22.879], [6.328, 6.295, 19.799], [6.697, 5.192, 24.408], [2.92, 6.46, 16.824], [4.945, 6.347, 23.98], [8.447, 2.359, 22.394], [6.914, 4.574, 18.871], [1.446, 6.347, 23.977], [10.196, 7.634, 24.352], [10.118, 4.775, 19.248], [4.946, 4.881, 22.591], [10.163, 6.209, 20.686], [10.196, 9.013, 22.883], [0.153, 8.794, 10.762], [4.948, 10.134, 22.588], [10.195, 2.383, 24.348], [9.797, 8.919, 13.956], [3.196, 9.014, 22.882], [4.926, 2.213, 20.3], [1.446, 1.098, 23.975], [3.256, 6.397, 20.117], [4.919, 7.564, 20.349], [4.785, 1.095, 18.32], [6.695, 10.441, 24.413], [3.239, 1.002, 20.409], [10.196, 5.194, 24.406], [3.068, 3.502, 20.711], [5.06, 2.678, 16.959], [7.079, 9.947, 16.324], [1.427, 7.311, 20.362], [6.696, 2.381, 24.346], [8.446, 4.881, 22.589], [6.693, 7.632, 24.354], [2.591, 2.704, 13.532], [3.236, 3.325, 16.752], [1.224, 8.881, 12.707], [4.08, 2.295, 11.477], [0.384, 1.127, 13.548], [7.596, 3.832, 14.199], [6.724, 10.08, 18.602], [6.445, 4.085, 17.009], [8.726, 8.483, 16.015], [1.532, 8.7, 18.909], [2.601, 0.664, 15.265], [4.962, 3.672, 18.922], [3.156, 8.846, 20.792], [4.844, 8.825, 18.835], [2.981, 4.788, 18.547], [8.592, 3.402, 18.839], [7.137, 4.277, 11.681], [5.475, 1.643, 15.383], [10.582, 9.327, 16.911], [1.474, 2.0, 16.595], [9.232, 2.654, 13.875], [1.441, 7.668, 16.828], [5.2, 7.887, 12.951]]}, "run_times": ["melt and quench of 2 cells with the learned potential PET-MAD, 64 runs (167 atoms): 3,577 to 6,317 s each on 4 vCPUs (AMD EPYC, Intel Xeon).", "r²SCAN relaxation in VASP, 128 runs (167 atoms): 1,064 to 16,756 s each on 16 vCPUs (AMD EPYC, Intel Xeon).", "HSE06 single point in VASP, 4 runs (167 atoms): 1,799 to 2,546 s each on 16 vCPUs (AMD EPYC)."]}